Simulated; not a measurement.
{"formula": "Ba6IrAg3", "space_group": "P2_1/c", "property": "Bader charges", "method": {"name": "r²SCAN, with Bader's analysis of the density", "program": "our DFT code", "known_error": "In our tests on over 100 crystals, our DFT code's and VASP's mean charges of an element differed by 0.01 e in the median, and by about 0.3 e at most, in perchlorates, where our DFT code's match a calculation with all the electrons."}, "notes": ["Sites are numbered by element in the order of the structure's list, and are given only where an element's atoms differ by 0.05 e or more.", "A Bader charge is not an oxidation state: in a salt it's usually smaller, and in an alloy it also counts how the atoms share the space.", "Our own script averages the atoms' charges, and gives any maximum of the density on a bond between two like atoms of a non-metal or metalloid to those atoms.", "Electrons between the atoms, as in an electride, count as an atom's unless the density has a maximum there.", "The values leave out spin–orbit coupling."], "values": {"mean_charges_e": {"Ba": 1.02, "Ir": -2.03, "Ag": -1.36}, "charges_of_unlike_sites_e": {"Ag1": -1.29, "Ag2": -1.4}, "mean_basin_volumes_Å3": {"Ba": 37.3, "Ir": 42.9, "Ag": 50.7}}, "structure": {"cell": {"a": 8.019, "b": 8.847, "c": 13.987, "beta": 122.39}, "sites": [["Ba", "4e", 0.0953, 0.0468, 0.2381], ["Ba", "4e", 0.2305, 0.6999, 0.071], ["Ba", "4e", 0.3709, 0.1691, 0.0609], ["Ir", "2a", 0, 0, 0], ["Ag", "2d", 0.5, 0, 0.5], ["Ag", "4e", 0.3073, 0.1065, 0.7589]], "relaxed_in": "r²SCAN", "starting_structure": "a calculated one from the Alexandria database"}, "ground_state": {"method": "r²SCAN", "program": "our DFT code", "energy_above_hull_meV_per_atom": 38, "magnetic_order": "none"}, "run_times": {"this_property": ["Our DFT code, r²SCAN single point with Bader charges (20 atoms, 120 k-points): 55 s on 16 vCPUs (Intel Xeon)."]}}